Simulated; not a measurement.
{"formula": "Ni12CuGe3", "space_group": "P4/mmm", "property": "magnetic moments under pressure", "method": {"name": "r²SCAN, from cells of slightly less and more volume with the shape and atoms relaxed, at 0 K", "program": "dft", "known_error": "In our tests of r²SCAN on three strongly magnetic metals, the net moment's fall with pressure was within 12% of the measured one in two of them, but three times too small in YFe₂, and in 29 crystals whose d ln m/d ln V was 1 or more, another meta-GGA found no magnetic order in half, and typically differed by a factor of two in the rest."}, "notes": ["The remaining notes are on the crystal's structure and ground state.", "r²SCAN can give a metal moments that are too large, or that the real one lacks, and can choose the wrong order."], "caution": "The crystal's structure or ground state is in some doubt; see the notes after the results.", "structure": {"cell": {"a": 3.53, "c": 14.079}, "sites": [["Ni", "1a", 0, 0, 0], ["Ni", "1b", 0, 0, 0.5], ["Ni", "2g", 0, 0, 0.2504], ["Ni", "4i", 0, 0.5, 0.1235], ["Ni", "4i", 0, 0.5, 0.3742], ["Cu", "1c", 0.5, 0.5, 0], ["Ge", "1d", 0.5, 0.5, 0.5], ["Ge", "2h", 0.5, 0.5, 0.2461]], "relaxed_in": "r²SCAN", "starting_structure": "a calculated one from the Alexandria database"}, "values": {"log_moment_slope_with_log_volume": 1.5, "hydrostatic_bulk_modulus_GPa": 210}, "ground_state": {"method": "r²SCAN", "program": "dft", "energy_above_hull_meV_per_atom": 27, "magnetic_order": "ferromagnetic", "kind_of_order_is_decided_in_this_method": false}, "notes_on_the_results": {"notes": ["With 2% less and more volume (steps of 0.02 in ln V), and the shape and atoms relaxed, in the same magnetic order, the pressure changes by +4.41 and −3.99 GPa, which is a bulk modulus of 210 GPa. Each 1% of volume changes a by 0.34% and c by 0.33%.", "The integral of the spin density's size, which is 0.27 μB per atom, changes by −2.91% when squeezed and by +3.08% when stretched, so d ln m/d ln V is 1.50. The net moment changes by −0.072 and +0.077 μB per formula unit.", "The remaining notes are on the crystal's structure and ground state.", "The magnetic order is undecided, since the lowest states are too close to rank with confidence."]}, "run_times": {"this_property": ["r²SCAN relaxation in a fixed cell, 5 runs (16 atoms, 512 k-points, spin-polarised): from 21 s (1 step) to 76 s (4 steps) on 16 vCPUs, summing to 4.7 min."]}}